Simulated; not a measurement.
{"formula": "K4GeO4", "space_group": "P-1", "property": "effective masses", "method": {"name": "r²SCAN without spin–orbit coupling or phonons, as the bare bands' conductivity masses, averaged over each edge's carriers at 300 K", "program": "The DFT code and BoltzTraP2 26.3.1", "known_error": "We have no test on bands as narrow as its holes', whose masses depend strongly on the functional, and whose real carriers often hop as small polarons, while in our tests the electrons' masses of 12 semiconductors were 8% off HSE06's."}, "notes": ["A carrier's mass is the harmonic mean over directions.", "The distance to the next band is the least at one k-point, among the states within 0.1 eV of the edge.", "A density-of-states mass gives the effective density of states at 300 K, and can lie under the conductivity mass where a band isn't parabolic.", "Coordinates of k are in the reciprocal axes of the conventional cell.", "The remaining notes are on the crystal's structure and ground state.", "The gap in r²SCAN is typically 20 to 30% too narrow, by our tests."], "values": {"electron_mass_mₑ": 0.47, "electron_masses_by_direction_mₑ": {"at 20° from [1−10]": 0.46, "at 17° from the normal to the ab plane": 0.47, "at 13° from [110]": 0.48}, "electron_density_of_states_mass_mₑ": 0.46, "effective_density_of_conduction_states_at_300_K_per_cm3": 7.9e+18, "conduction_bottom_at": "Γ", "distance_to_the_next_conduction_band_eV": 1.58, "hole_mass_mₑ": 10, "hole_masses_by_direction_mₑ": {"at 6° from b": 6.1, "at 7° from the normal to the bc plane": 11, "at 6° from the normal to the ab plane": 26}, "hole_density_of_states_mass_mₑ": 8.0, "effective_density_of_valence_states_at_300_K_per_cm3": 5.7e+20, "valence_top_at": "zone-boundary point k = (0.5, 0.5, 0)", "distance_to_the_next_valence_band_eV": 0.01}, "structure": {"cell": {"a": 6.319, "b": 6.419, "c": 9.308, "alpha": 72.42, "beta": 80.19, "gamma": 66.5}, "sites": [["K", "2i", 0.2175, 0.4641, 0.1254], ["K", "2i", 0.2466, 0.2701, 0.5367], ["K", "2i", 0.2504, 0.9177, 0.3474], ["K", "2i", 0.2803, 0.0023, 0.9428], ["Ge", "2i", 0.2626, 0.6579, 0.7487], ["O", "2i", 0.0435, 0.7926, 0.8767], ["O", "2i", 0.1105, 0.6693, 0.6015], ["O", "2i", 0.4337, 0.3634, 0.8398], ["O", "2i", 0.4415, 0.8268, 0.6849]], "relaxed_in": "r²SCAN", "starting_structure": "a measured one from the Crystallography Open Database"}, "ground_state": {"method": "r²SCAN", "program": "dft", "energy_above_hull_meV_per_atom": 0, "magnetic_order": "none"}, "run_times": {"this_property": ["r²SCAN single point with band energies, 5 runs (18 atoms, 32 k-points): from 14 s (bands at 85 k-points) to 28 s (bands at 298 k-points) on 16 vCPUs (AMD EPYC), summing to 1.8 min.", "BoltzTraP2, band interpolation and Boltzmann transport (18 atoms, 8 bands, 604 irreducible k-points): 8 s on 4 vCPUs (AMD EPYC).", "Together these used 29 vCPU-minutes."]}}